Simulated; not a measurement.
{"formula": "Ce2SnS5", "space_group": "Pbam", "property": "Bader charges", "method": {"name": "r²SCAN, with Bader's analysis of the density", "program": "our DFT code", "known_error": "In our tests on over 100 crystals, our DFT code's and VASP's mean charges of an element differed by 0.01 e in the median, and by about 0.3 e at most, in perchlorates, where our DFT code's match a calculation with all the electrons."}, "notes": ["Sites are numbered by element in the order of the structure's list, and are given only where an element's atoms differ by 0.05 e or more.", "A Bader charge is not an oxidation state: in a salt it's usually smaller, and in an alloy it also counts how the atoms share the space.", "Our own script averages the atoms' charges, and gives any maximum of the density on a bond between two like atoms of a non-metal or metalloid to those atoms.", "Electrons between the atoms, as in an electride, count as an atom's unless the density has a maximum there.", "The values leave out spin–orbit coupling.", "The remaining notes are on the crystal's structure and ground state.", "r²SCAN leaves the 4f electron of trivalent Ce at the Fermi level, which can make an insulator a metal. A partly filled 4f shell has several states in r²SCAN, and a calculation can end in one that is up to 0.1 eV per atom above the lowest.", "r²SCAN can give a metal moments that are too large, or that the real one lacks, and can choose the wrong order."], "caution": "The crystal's structure or ground state is in some doubt; see the notes after the results.", "values": {"mean_charges_e": {"Ce": 1.9, "Sn": 1.66, "S": -1.09}, "charges_of_unlike_sites_e": {"S1": -1.15, "S2": -1.0, "S3": -1.15}, "mean_basin_volumes_Å3": {"Ce": 19.4, "Sn": 15.1, "S": 24.8}}, "structure": {"cell": {"a": 7.896, "b": 11.331, "c": 3.975}, "sites": [["Ce", "4g", 0.0644, 0.33, 0], ["Sn", "2b", 0, 0, 0.5], ["S", "2d", 0, 0.5, 0.5], ["S", "4g", 0.1844, 0.0751, 0], ["S", "4h", 0.151, 0.7995, 0.5]], "relaxed_in": "r²SCAN", "starting_structure": "a calculated one from the Materials Project"}, "ground_state": {"method": "r²SCAN", "program": "our DFT code", "energy_above_hull_meV_per_atom": 0, "magnetic_order": "ferromagnetic", "kind_of_order_is_decided_in_this_method": false}, "notes_on_the_results": {"notes": ["The remaining notes are on the crystal's structure and ground state.", "The magnetic order is undecided, since no other order was obtained on this structure."]}, "run_times": {"this_property": ["Our DFT code, r²SCAN single point with Bader charges (64 atoms, 80 k-points, spin-polarised): 27 min on 32 vCPUs (AMD EPYC)."]}}